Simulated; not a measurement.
{"formula": "CrSi2", "space_group": "Fddd", "property": "lattice thermal conductivity", "of": {"temperature_K": 600}, "method": {"name": "the phonons' Boltzmann equation with three-phonon, four-phonon and isotope scattering, and wave-like tunnelling between branches, on forces from r²SCAN", "program": "The DFT code, phono3py 4.13 and FourPhonon 1.3, with our own scripts for the force constants", "known_error": "In our test of r²SCAN near 300 K on 44 crystals that are bonded in three dimensions, it lay typically 13% above single crystals' measured values and 50% above polycrystals', and one in ten was off by a factor of 2."}, "notes": ["The conductivity is a mean over directions, for the perfect lattice as it is at 0 K, whether or not that survives to this temperature.", "The force constants were fitted to the forces in 156 randomly displaced supercells, without the long-range forces of Born charges, for which the crystal's gap in r²SCAN is too narrow.", "The strongest bonds set the cubic forces' share, which says little of a loosely held atom.", "The carriers' medians are weighted by the heat that each mode carries, and that of the free path needn't be the product of the other two. These medians follow whichever modes still carry the heat, so more scattering can raise them.", "Branches are counted from the lowest at each wavevector.", "The phonons' mesh has 2,156 wavevectors, and a listed mode's share of the heat is that of all its equivalent wavevectors together. The modes nearest Γ also stand for the longer waves that the mesh misses, so their shares, and those of the lowest frequencies, depend on the mesh.", "Tunnelling between branches is in the conductivity, and is left out of the shares of the heat and of the medians.", "Wavevectors q are in the reciprocal axes of the conventional cell.", "The remaining notes are on the crystal's structure and ground state.", "r²SCAN puts the magnetic metals Cr, Fe and Co too low in energy beside many of their compounds, so one that has been made can seem unstable, most of all where that element is among its competing phases.", "In an intermetallic compound, boride, carbide or silicide of a transition metal, the gap in r²SCAN can be too wide as well as too narrow."], "caution": "The crystal's structure or ground state is in some doubt; see the notes after the results.", "values": {"conductivity_W_per_m_K": 13, "conductivity_by_axis_W_per_m_K": {"a": 14, "b": 11, "c": 15}, "isotopically_pure_conductivity_W_per_m_K": 13, "conductivity_in_100_nm_grains_W_per_m_K": 11, "conductivity_by_axis_within_one_100_nm_grain_W_per_m_K": {"a": 11, "b": 8.9, "c": 12}, "frequency_below_which_heat_is_carried_in_100_nm_grains_cm-1": {"50%": 218, "90%": 363}, "percent_of_heat_by_the_lowest_three_branches_in_100_nm_grains": 52, "lattice_thermal_diffusivity_mm2_per_s": 3.9, "isochoric_heat_capacity_MJ_per_m3_K": 3.39, "heat_carriers": {"median_free_path_nm": 10, "median_speed_km_per_s": 4.3, "median_lifetime_ps": 2.9, "percent_of_heat_capacity_that_carries_half_the_heat": 3.9}, "frequency_below_which_heat_is_carried_cm-1": {"50%": 192, "90%": 350}, "percent_of_heat_by_frequency_cm-1": {"0 to 50": 7, "50 to 100": 15, "100 to 150": 15, "150 to 200": 16, "200 to 250": 11, "250 to 300": 12, "300 to 350": 13, "350 to 400": 6, "over 400": 4}, "percent_of_heat_by_branch": {"1": 19, "2": 19, "3": 22, "4": 6, "5": 4, "6": 3, "7 to 18": 27}, "modes_that_carry_the_most_heat": [{"branch": 1, "at": "q = (0, 0, 1/7)", "equivalent_wavevectors": 2, "frequency_cm-1": 30, "speed_km_per_s": 5.3, "lifetime_ps": 83, "percent_of_heat": 1.6}, {"branch": 1, "at": "q = (0, 1/7, 0)", "equivalent_wavevectors": 2, "frequency_cm-1": 34, "speed_km_per_s": 5.3, "lifetime_ps": 70, "percent_of_heat": 1.6}, {"branch": 3, "at": "q = (0, 1/7, 1/7)", "equivalent_wavevectors": 4, "frequency_cm-1": 75, "speed_km_per_s": 8.8, "lifetime_ps": 13, "percent_of_heat": 1.4}, {"branch": 3, "at": "q = (1/11, 1/7, 1/7)", "equivalent_wavevectors": 8, "frequency_cm-1": 101, "speed_km_per_s": 8.9, "lifetime_ps": 6.4, "percent_of_heat": 1.3}, {"branch": 3, "at": "q = (1/11, 0, 1/7)", "equivalent_wavevectors": 4, "frequency_cm-1": 85, "speed_km_per_s": 9.2, "lifetime_ps": 9.9, "percent_of_heat": 1.2}, {"branch": 3, "at": "q = (1/11, 0, 0)", "equivalent_wavevectors": 2, "frequency_cm-1": 68, "speed_km_per_s": 9.6, "lifetime_ps": 14, "percent_of_heat": 1.2}, {"branch": 2, "at": "q = (0, 0, 1/7)", "equivalent_wavevectors": 2, "frequency_cm-1": 34, "speed_km_per_s": 5.9, "lifetime_ps": 45, "percent_of_heat": 1.1}, {"branch": 1, "at": "q = (1/11, 1/7, 0)", "equivalent_wavevectors": 4, "frequency_cm-1": 53, "speed_km_per_s": 5.6, "lifetime_ps": 19, "percent_of_heat": 0.9}], "heat_capacity_weighted_anharmonic_linewidth_percent_of_frequency": 1.1, "cubic_forces_at_classical_thermal_displacements_percent_of_harmonic": 16, "four_phonon_percent_of_heat_carrying_phonons_scattering": 11, "tunnelling_percent_of_conductivity": 4}, "structure": {"origin_choice": 2, "cell": {"a": 4.349, "b": 7.585, "c": 8.412}, "sites": [["Cr", "8a", 0.125, 0.125, 0.125], ["Si", "16f", 0.125, 0.4575, 0.125]], "relaxed_in": "r²SCAN", "starting_structure": "a calculated one from the Alexandria database"}, "ground_state": {"method": "r²SCAN", "program": "dft", "energy_above_hull_meV_per_atom": 63, "magnetic_order": "none"}, "notes_on_the_results": {"notes": ["The conductivity would be 15% higher without four-phonon scattering, and 1% lower in the relaxation-time approximation.", "Our own correction for the longest sound waves, which phono3py's mesh samples poorly, gives 6% of the conductivity.", "The grains' walls are taken to scatter every phonon. The conductivity in grains includes 0.55 W/(m K) of tunnelling, which was calculated again with the walls' scattering added to the modes' widths. The values by axis within one grain include tunnelling.", "Tunnelling isn't calculated again for the mean values without four-phonon scattering and with one isotope of each element, but is held at 0.55 W/(m K).", "By the fitted force constants, the lowest optical mode at Γ is 186 cm⁻¹, with 90% of its kinetic energy on Si and 10% on Cr; and the lowest mode of the waves that double the cell, at the zone-boundary point q = (0, 0, 1), is 171 cm⁻¹, with 74% of its kinetic energy on Si and 26% on Cr. A mode can be low because its atoms are heavy, so these shares needn't show which atom is held most loosely.", "A separate calculation of its harmonic spectrum, by frozen waves, found no imaginary mode at its own wavevectors.", "The remaining notes are on the crystal's structure and ground state.", "The crystal lies 63 meV per atom above another structure of this formula, one from the Materials Project in space group I4/mmm.", "Another structure of this formula, a measured one (COD 1532201) in space group P6_422, lies 42 meV per atom below the crystal."]}, "run_times": {"this_property": ["Drawing of randomly displaced supercells: 1 s on 4 vCPUs (AMD EPYC).", "r²SCAN single point, 160 runs: from 5 s (18 atoms, 90 k-points) to 27 s (30 atoms, 128 k-points) on 16 vCPUs (AMD EPYC), summing to 29 min.", "phono3py and FourPhonon, phonon Boltzmann transport with three-phonon scattering and randomly sampled four-phonon processes, after a fit of force constants to given forces (6 atoms, 2,156 three-phonon q-points): 5.1 min on 16 vCPUs (AMD EPYC).", "Together these used 9.2 vCPU-hours."]}}